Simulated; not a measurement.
{"formula": "SiS2", "space_group": "P2_1/c", "property": "point defect", "of": {"defect": "Si vacancy", "site": ["Si", "4e", 0.0591, 0.1406, 0.3365]}, "method": {"name": "r²SCAN supercell at one k-point, searched from several starting structures in PBEsol, corrected for its size, and set against HSE06's band edges", "program": "VASP 6.6.1, with our DFT code for the band edges and the permittivity, and pydefect 0.10.1 for the correction"}, "notes": ["At a charge of −2 or above, the vacancy's holes can bond the anions around it in many ways. So further starting structures brought those anions together, or moved one towards the empty site. The most promising new structures, if any, were also relaxed in r²SCAN, and count where it finds them clearly lower. A still lower one isn't ruled out.", "The remaining notes are on the crystal's structure and ground state.", "The gap in r²SCAN is typically 20 to 30% too narrow, by our tests."], "caution": "Some of these results are doubtful; see the notes after them.", "structure": {"cell": {"a": 7.39, "b": 7.52, "c": 15.081, "beta": 101.89}, "sites": [["Si", "4e", 0.0591, 0.1406, 0.3365], ["Si", "4e", 0.1966, 0.1294, 0.6645], ["Si", "4e", 0.3653, 0.1295, 0.0009], ["S", "4e", 0.0863, 0.611, 0.9036], ["S", "4e", 0.0894, 0.1276, 0.921], ["S", "4e", 0.2242, 0.6228, 0.2308], ["S", "4e", 0.2554, 0.1409, 0.2495], ["S", "4e", 0.4054, 0.1372, 0.5843], ["S", "4e", 0.4143, 0.6184, 0.5713]], "relaxed_in": "r²SCAN", "starting_structure": "a calculated one from the Materials Project"}, "values": {"host_band_gap_eV": 3.86, "stable_charges": [2, 1, 0, -2], "transition_levels": [{"charges": "+2/+1", "above_valence_band_eV": 0.7, "below_conduction_band_eV": 3.17}, {"charges": "+1/0", "above_valence_band_eV": 1.0, "below_conduction_band_eV": 2.86}, {"charges": "0/-2", "above_valence_band_eV": 2.75, "below_conduction_band_eV": 1.12}], "formation_energy_with_fermi_level_at_valence_band_top_eV": {"+2": 0.32, "+1": 1.01, "0": 2.02, "-1": 4.88, "-2": 7.51, "-3": 11.43, "-4": 15.63}, "formation_energy_with_fermi_level_in_mid_gap_eV": 2.02, "growth_for_these_energies": {"favours_the_defect": "most", "chemical_potentials_from_elements_at_0_K_eV": {"Si": -2.23}, "in_equilibrium_with": ["elemental S"]}, "opposite_growth": {"chemical_potentials_from_elements_at_0_K_eV": {"Si": 0.0}, "in_equilibrium_with": ["elemental Si"], "adds_to_formation_energy_eV": 2.23}, "unpaired_electrons": {"+2": 0, "+1": 1, "0": 0, "-2": 0}, "capture_of_a_carrier": {"charge_before": -2, "captures": "hole", "zero_phonon_line_eV": 2.63, "relaxation_energy_eV": 0.46, "mean_phonon_energy_meV": 41, "huang_rhys_factor": null, "classical_barrier_to_nonradiative_capture_eV": 2.6, "emission_peak_if_radiative_eV": 2.18, "emission_width_at_300_K_eV": 0.4}}, "ground_state": {"method": "r²SCAN", "program": "our DFT code", "energy_above_hull_meV_per_atom": 18, "magnetic_order": "none"}, "notes_on_the_results": {"notes": ["Charges from +2 to −4 were calculated, in a supercell of 72 atoms whose images lie 10.5 Å apart. There, at one mean-value k-point, away from Γ, VASP relaxed 58 defect structures with PBEsol, and then, with r²SCAN, the best at each charge that the defect held. A relaxation stops, often at its first step in the second functional, once it is predicted to gain under 4 meV more in the first or 8 meV in the second, and that gain is counted. One that runs out of steps may have up to 50 meV left. The size correction (after Kumagai and Oba) uses a static permittivity of 5.5 to 6.4 by axis. Of three sites it is on the one that is lowest at a charge of −4, by 0.00 and 0.12 eV in PBEsol. Its other charges were started only there, and on another site its levels may differ.", "Aligned by the mean electrostatic potential, HSE06's valence-band top lies 0.46 eV below r²SCAN's, and its conduction-band bottom 0.20 eV above r²SCAN's, whose gap is 3.20 eV with the supercell's settings. Unless it is said below, a deep level stays put while those edges move, so its depth changes by that edge's shift.", "The level (0/−2) takes more than one electron at once (negative U), and there the charge −1 lies 0.11 eV higher.", "At a charge of −2, its 4 nearest S (at first 2.14 Å away) move by up to 0.3 Å outwards and 0.6 Å inwards, and two S have formed a bond of 2.17 Å. At a charge of 0, its 4 nearest S (at first 2.14 Å away) move about 0.3 Å inwards, and 4 atoms have between them formed 2 S–S bonds of 2.08 to 2.16 Å. At a charge of +1, with one unpaired electron and 70% of the atoms' spin on two S, one S atom nearby moves 1.2 Å towards the site, and then has 1 S at 2.06 Å and 1 Si at 2.13 Å, while 2 other S atoms move 0.8 to 0.9 Å, and 4 atoms have between them formed 2 S–S bonds of 2.06 Å. At a charge of +2, one S atom nearby moves 2.1 Å, into the empty site, and then has 3 S at 2.09 to 2.12 Å.", "At a charge of −4 it or the atoms near it can rearrange, but the best such structure that was found misses being stable by 0.40 eV where it comes nearest: its 4 nearest S (at first 2.14 Å away) move about 0.3 Å outwards.", "At a charge of −2 the defect can capture a hole from the valence-band top, which frees 2.63 eV. The atoms then move, by 6.7 amu^½ Å in mass-weighted distance, and give 0.46 eV to phonons, so the emission peaks at 2.18 eV. Of that relaxation, 0.07 eV is the correction for the cell's size, mostly for the ions' polarisation beyond it. The motion and its forces are only those within the cell. By the forces that set off that motion, the phonons' mean energy is 41 meV, and so the Huang–Rhys factor is 11. That makes the band 0.32 eV wide at half its height in the cold, and 0.40 eV at 300 K. The two states' parabolas cross 2.6 eV up, which is the classical barrier to capture without light. Any error in HSE06's gap passes into these energies. This capture is at the level (−1/−2), 2.63 eV above the valence-band top and 1.23 eV below the conduction-band bottom. That isn't among the levels above, since the state at a charge of −1 misses being stable by 0.11 eV where it comes nearest. In that state, with one unpaired electron and 90% of the atoms' spin on two S, its 4 nearest S (at first 2.14 Å away) move by 0.1 to 0.4 Å inwards, and two S have formed a bond of 2.15 Å. Stiff modes rule the phonons' mean energy, and far softer ones the atoms' motion, so that Huang–Rhys factor can't be trusted. The hole is taken from its band's edge, though by this method it first traps itself in this crystal, by 0.19 eV, which would lower the zero-phonon line by as much. In our tests in GaN, this method's emission peaks were 0.15 to 0.9 eV too low.", "With the Fermi level less than 0.11 eV below the conduction-band bottom its energy is below zero, so it would form until it had pushed the Fermi level back.", "The size correction reaches 4.6 eV, so the energy at a charge of −3 and −4 is less sure. At a charge of +2 it has in effect become S on Si's site beside a vacancy of S. No barrier to that change was calculated, so a plain vacancy may persist, with other levels. Only the nearest neighbours are listed, so longer bonds may be left out. HSE06 often makes so wide a gap too narrow, by a few tenths of an eV or, in the widest, by over 2 eV, so levels may lie further from one edge or both than is given, and one just inside the true gap may be missed. The edges' error also passes into the formation energies of charged states, and of those with a shallow or localised carrier.", "The remaining notes are on the crystal's structure and ground state.", "The crystal lies 18 meV per atom above another structure of this formula, one built by analogy with a form of GeS₂, in space group P2_1/c too, whose strongest bonds, judged by their lengths, form layers.", "Another structure of this formula, a measured one (COD 1010272) in space group Ibam, whose strongest bonds, judged by their lengths, form chains, lies 16 meV per atom below the crystal."], "on_the_method": {"known_error": "This sort of defect wasn't checked systematically, but donors' levels deeper than 0.1 eV were 0.4 eV from measured ones on average, and anion vacancies' 0.6 eV; formation energies were 0.5 eV off for Schottky and Frenkel pairs, nearly all in halides, and a like calculation of neutral oxygen vacancies was 0.8 eV off."}}, "run_times": {"this_property": ["Our DFT code, r²SCAN single point (36 atoms, 12 k-points): 10 s on 4 vCPUs (AMD EPYC).", "Our DFT code, HSE06 single point with band energies (36 atoms, 9 k-points, bands at 1 k-point): 1.7 min on 32 vCPUs (AMD EPYC).", "Our DFT code, r²SCAN single point with band energies (36 atoms, 24 k-points, bands at 4 k-points): 14 s on 16 vCPUs (AMD EPYC).", "Our DFT code, r²SCAN DFPT Γ-point phonons, permittivity and Born charges with their ground state (36 atoms, 12 k-points, further k-points of its own for the field's response): 2.0 min on 16 vCPUs (AMD EPYC).", "pydefect, finite-size charge corrections, 54 runs: 2 to 4 s each on 4 vCPUs, summing to 2.2 min.", "Its runs, timed or not, include those on the perfect crystal, and any on an element, but not those behind its hull of competing phases."]}}